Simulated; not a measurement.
{"material": "amorphous SiO₂/largely crystalline HfO₂ with an oxide layer of 75% Ti and 25% Tb", "family": "dipole layers between amorphous silica and largely crystalline hafnia", "design": {"dopant": "Tb", "codopant": "Ti", "share": 75}, "added_cations_1e14_per_cm2": {"Tb": 1.81, "Ti": 5.44}, "method": "Learned potentials made this structure. NEP89 quenched the two films, and PET-MAD relaxed them, and then, with every mass set to 25 u, melted the middle of the stack at 5000 K, held it at 3200 K for 4.5 ps, cooled it to 1400 K in 9 ps and then to 100 K, and relaxed it. r²SCAN in our DFT code at 500 eV (PAW, Γ point, dipole correction) then relaxed it for up to 12 steps, towards 0.12 eV/Å. Atoms tagged 0 stayed where the potentials put them, and those tagged 2 moved as one body. The undoped stacks' and crystalline oxides' values were calculated beforehand in our DFT code, with the same PAW files. A threshold shift is the vacuum step of a blank, which is the same stack with a layer of HfO₂, less this stack's. The learned potential is poor for open 4f shells, so it melted Y in place of Tb, and only the DFT relaxation tells the two apart. There Tb is trivalent, with its 4f electrons held in the core, so their levels are left out of the gap.", "check_against_measurements": "This method missed its check: for six elements, differences between mean shifts were 0.32 V off, where 0.25 was allowed and predicting no change gives 0.44. That supports a large change's direction, and not its size. The other quantities are unchecked. No measured shift was compared for Tb. Measured with Ti alone, in other stacks: about +0.25 V for 1 nm of its oxide (Maeng et al., Applied Physics Letters 96, 082905, 2010).", "limits": "There is no silicon channel, gate metal or fixed charge, and the layer was put at the interface by hand. The potentials have no explicit long-range electrostatics. PET-MAD's energies favour large dipoles more than r²SCAN's do, so it probably exaggerates differences between layers. The slab's free faces can set its gap. The melt's height is fixed by an assumed volume for each oxide, which the added thickness mostly repeats.", "note": "This is one small glass. Its step scatters from glass to glass by 0.6 to 1.2 V, depending on the layer, so only the mean of many is a prediction. A state's shares are as our DFT code divides it among the atoms, and another division would give other shares.", "caution": "Some of these results are doubtful; see the notes after them.", "zero_of_the_shifts": "The blank only adds HfO₂ to HfO₂, which should shift nothing, yet its vacuum step lies 0.26 ± 0.05 V from that of the stack with no layer, for an unknown cause. So the zero of these shifts is unsure by about that much, and those from the blank were mostly more negative than the measured ones. This layer's mean shift is negative from the blank and positive from the stack with no layer, so the calculation doesn't show which way it moves a threshold.", "threshold_shift_of_all_cells_V": {"mean": -0.127, "standard_error": 0.06, "cells": 128, "mean_from_the_stack_with_no_layer": 0.138}, "r2SCAN": {"vacuum_step_hafnia_less_silica_eV": -1.722, "slab_gap_eV": 2.916, "highest_filled_state_shares": {"O": 0.93, "Si": 0.01, "Hf": 0.01, "Tb": 0.01, "Ti": 0.03}, "lowest_empty_state_shares": {"O": 0.22, "Si": 0.0, "Hf": 0.07, "Tb": 0.01, "Ti": 0.7}, "threshold_shift_V": -0.054, "largest_force_left_eV_per_angstrom": 0.217, "dopants": {"Tb": {"effective_coordination_number": 4.89, "oxygen_bond_angstrom": 2.265, "share_of_its_oxygens_on_Si": 0.55, "share_of_its_oxygens_on_Hf": 0.55}, "Ti": {"effective_coordination_number": 3.98, "oxygen_bond_angstrom": 1.851, "share_of_its_oxygens_on_Si": 0.19, "share_of_its_oxygens_on_Hf": 0.62}}, "Si_O_Si_bridges": 43, "oxygens_on_one_Si": 10, "O_O_bonds": 0}, "structure_from_the_learned_potentials": {"cell_angstrom": [10.5, 10.5, 29.0], "elements": "O O Si O Si Si Si O O O O Si O O O O O O O Si O Si O Si O Si Si O O Si O Si O O O O O Si O O Si O Si Si O O Si O O O O Si Si O O O Si O Si O O O O O O O O Si O Si Si O O O O O Hf O O Hf Hf Hf O O Hf O O O O O Hf O O Hf Hf Hf Hf O O O O O Hf O Hf O O O Hf O O O O O O O Hf Hf Hf Hf Hf O Hf Hf O O O O O O Hf O O Hf O O O Hf O O Hf O O O Tb O O Tb O Ti O O O O O Ti O Ti O O Ti O O Ti O O Ti", "tags": "10101110010010010110101010010010010000111011101000000100111001110110001011212111111121122221121212111121122121122222111111212111111121111221111111111111111111111111111", "positions_angstrom": [[3.293, 1.381, 9.892], [4.858, 1.587, 7.505], [5.094, 7.022, 9.339], [4.294, 5.002, 6.583], [6.928, 7.348, 13.456], [0.884, 4.123, 10.965], [3.69, 9.868, 12.912], [9.667, 4.363, 5.988], [8.791, 8.791, 8.131], [4.116, 5.002, 15.219], [9.619, 6.216, 7.651], [8.195, 3.984, 6.608], [4.418, 6.363, 10.638], [8.882, 0.385, 5.036], [7.023, 5.058, 6.252], [7.888, 4.812, 10.749], [2.601, 3.229, 5.772], [3.898, 2.747, 12.002], [10.25, 3.838, 9.847], [2.325, 1.642, 5.872], [10.288, 7.969, 12.491], [7.65, 1.052, 5.882], [1.299, 2.61, 11.466], [9.894, 7.629, 8.387], [2.548, 0.438, 12.206], [5.708, 5.776, 6.84], [1.197, 8.036, 6.112], [0.179, 5.35, 11.845], [0.794, 8.129, 7.709], [0.125, 5.529, 6.557], [5.994, 8.288, 9.798], [8.999, 10.402, 8.137], [2.305, 1.253, 7.476], [3.438, 4.164, 19.249], [0.942, 1.291, 5.13], [7.701, 0.554, 7.434], [5.988, 5.991, 8.428], [3.509, 1.893, 8.382], [9.264, 0.786, 12.241], [5.769, 4.515, 12.448], [3.006, 6.037, 11.347], [0.524, 9.231, 5.259], [6.22, 9.154, 11.153], [2.763, 1.853, 11.367], [3.239, 5.713, 12.932], [8.339, 3.732, 8.205], [0.305, 6.961, 11.374], [3.242, 3.494, 8.392], [4.696, 9.592, 6.948], [5.389, 7.23, 6.178], [7.774, 2.646, 5.829], [4.857, 0.524, 6.247], [4.173, 8.086, 6.856], [8.057, 2.345, 10.419], [3.883, 7.493, 8.35], [3.593, 0.827, 5.263], [8.631, 3.718, 9.783], [4.386, 0.025, 14.19], [7.34, 4.588, 12.274], [1.544, 5.079, 7.217], [6.196, 0.616, 5.349], [7.75, 5.212, 16.664], [2.322, 4.759, 10.578], [10.047, 7.283, 9.961], [0.556, 6.672, 5.491], [9.379, 0.297, 9.647], [1.906, 7.212, 11.11], [10.387, 0.167, 5.616], [2.803, 8.039, 5.995], [2.924, 4.26, 6.987], [8.439, 0.841, 10.844], [10.269, 0.291, 7.227], [5.187, 2.853, 20.759], [8.632, 1.215, 21.092], [6.204, 4.584, 22.14], [0.532, 1.267, 19.379], [1.93, 6.33, 23.117], [5.197, 6.328, 20.614], [6.957, 0.104, 16.862], [1.786, 9.98, 19.477], [3.722, 8.386, 17.312], [5.526, 0.988, 15.443], [9.599, 0.215, 17.283], [8.57, 8.04, 21.157], [9.615, 1.082, 22.895], [8.046, 8.087, 17.367], [6.957, 1.802, 18.964], [6.203, 1.084, 22.147], [8.401, 2.831, 23.241], [3.259, 8.082, 23.078], [7.092, 6.336, 21.522], [5.015, 7.156, 16.285], [2.143, 2.961, 17.169], [1.93, 9.828, 23.12], [4.087, 7.975, 21.15], [7.093, 2.833, 21.522], [1.959, 2.774, 19.261], [8.399, 6.326, 23.237], [5.131, 2.543, 16.894], [0.044, 9.104, 19.465], [4.481, 10.226, 16.989], [10.184, 6.397, 18.36], [9.617, 4.582, 22.882], [2.688, 8.697, 13.331], [6.949, 3.337, 17.394], [3.255, 1.08, 23.068], [0.178, 2.824, 22.178], [2.485, 5.902, 17.484], [7.093, 9.834, 21.525], [8.624, 4.485, 21.038], [2.801, 6.344, 21.3], [8.398, 9.828, 23.248], [0.177, 6.329, 22.181], [0.177, 9.828, 22.19], [6.202, 8.084, 22.149], [0.89, 4.577, 23.955], [4.154, 4.637, 21.173], [4.192, 1.161, 21.282], [8.655, 1.65, 14.055], [6.537, 6.667, 17.525], [3.788, 4.35, 17.204], [7.128, 8.258, 12.146], [9.615, 8.082, 22.89], [9.017, 7.972, 19.106], [3.257, 4.584, 23.067], [5.594, 8.336, 18.439], [7.209, 0.299, 14.439], [2.739, 9.846, 21.305], [2.564, 7.596, 15.716], [3.247, 1.076, 19.402], [8.264, 9.455, 15.802], [5.225, 9.963, 20.53], [0.89, 1.082, 23.964], [8.977, 1.106, 19.024], [7.752, 5.91, 13.231], [8.892, 3.249, 18.444], [9.728, 10.393, 14.707], [1.929, 2.829, 23.115], [0.888, 8.076, 23.962], [7.752, 9.856, 19.483], [5.842, 10.364, 18.5], [5.623, 4.874, 17.964], [7.779, 2.687, 15.711], [2.673, 2.803, 21.261], [0.697, 9.749, 13.102], [2.618, 3.096, 14.298], [1.57, 0.6, 15.175], [8.956, 4.698, 14.943], [7.659, 7.911, 14.76], [4.368, 3.758, 13.458], [4.778, 9.541, 11.759], [7.717, 6.302, 19.445], [0.557, 4.182, 19.698], [3.131, 8.363, 19.307], [10.475, 8.356, 16.133], [0.983, 6.645, 16.734], [5.34, 7.245, 13.698], [0.567, 10.047, 16.365], [5.395, 2.608, 14.273], [0.356, 5.466, 15.662], [9.506, 4.797, 19.267], [1.959, 9.678, 17.488], [10.254, 2.756, 14.796], [3.816, 6.712, 14.555], [7.06, 10.499, 10.854], [8.203, 3.447, 13.079], [1.5, 2.441, 15.383]]}, "structure_after_r2SCAN": {"cell_angstrom": [10.5, 10.5, 29.0], "elements": "O O Si O Si Si Si O O O O Si O O O O O O O Si O Si O Si O Si Si O O Si O Si O O O O O Si O O Si O Si Si O O Si O O O O Si Si O O O Si O Si O O O O O O O O Si O Si Si O O O O O Hf O O Hf Hf Hf O O Hf O O O O O Hf O O Hf Hf Hf Hf O O O O O Hf O Hf O O O Hf O O O O O O O Hf Hf Hf Hf Hf O Hf Hf O O O O O O Hf O O Hf O O O Hf O O Hf O O O Tb O O Tb O Ti O O O O O Ti O Ti O O Ti O O Ti O O Ti", "tags": "10101110010010010110101010010010010000111011101000000100111001110110001011212111111121122221121212111121122121122222111111212111111121111221111111111111111111111111111", "positions_angstrom": [[3.327, 1.378, 9.89], [4.858, 1.587, 7.505], [5.128, 7.061, 9.324], [4.294, 5.002, 6.583], [7.194, 7.442, 13.493], [0.957, 4.166, 10.922], [3.791, 9.99, 12.98], [9.667, 4.363, 5.988], [8.791, 8.791, 8.131], [4.41, 4.91, 15.112], [9.619, 6.216, 7.651], [8.195, 3.984, 6.608], [4.469, 6.428, 10.639], [8.882, 0.385, 5.036], [7.023, 5.058, 6.252], [8.017, 4.883, 10.739], [2.601, 3.229, 5.772], [4.131, 2.906, 11.82], [10.312, 3.832, 9.83], [2.325, 1.642, 5.872], [10.276, 7.955, 12.482], [7.65, 1.052, 5.882], [1.454, 2.705, 11.461], [9.894, 7.629, 8.387], [2.747, 0.64, 12.292], [5.708, 5.776, 6.84], [1.197, 8.036, 6.112], [0.254, 5.364, 11.851], [0.794, 8.129, 7.709], [0.125, 5.529, 6.557], [6.028, 8.33, 9.791], [8.999, 10.402, 8.137], [2.305, 1.253, 7.476], [3.977, 4.399, 19.246], [0.942, 1.291, 5.13], [7.701, 0.554, 7.434], [5.988, 5.991, 8.428], [3.509, 1.893, 8.382], [9.358, 0.831, 12.191], [6.005, 4.637, 12.522], [3.04, 6.118, 11.299], [0.524, 9.231, 5.259], [6.252, 9.177, 11.165], [2.934, 1.979, 11.36], [3.323, 5.804, 12.875], [8.339, 3.732, 8.205], [0.328, 6.969, 11.364], [3.242, 3.494, 8.392], [4.696, 9.592, 6.948], [5.389, 7.23, 6.178], [7.774, 2.646, 5.829], [4.857, 0.524, 6.247], [4.173, 8.086, 6.856], [8.089, 2.39, 10.428], [3.883, 7.493, 8.35], [3.593, 0.827, 5.263], [8.685, 3.744, 9.773], [4.646, 0.02, 14.219], [7.574, 4.69, 12.301], [1.544, 5.079, 7.217], [6.196, 0.616, 5.349], [8.265, 5.283, 16.666], [2.348, 4.876, 10.495], [10.075, 7.28, 9.955], [0.556, 6.672, 5.491], [9.374, 0.304, 9.644], [1.926, 7.297, 11.133], [10.387, 0.167, 5.616], [2.803, 8.039, 5.995], [2.924, 4.26, 6.987], [8.453, 0.88, 10.844], [10.269, 0.291, 7.227], [5.733, 2.985, 20.743], [9.217, 1.313, 21.052], [6.764, 4.716, 22.105], [1.135, 1.422, 19.189], [2.489, 6.462, 23.082], [5.759, 6.472, 20.584], [7.401, 0.222, 16.88], [2.339, 10.117, 19.393], [4.169, 8.236, 17.365], [5.856, 0.99, 15.444], [10.052, 0.161, 17.266], [9.134, 8.164, 21.127], [10.174, 1.214, 22.859], [8.542, 8.174, 17.348], [7.54, 1.91, 18.991], [6.762, 1.216, 22.112], [8.96, 2.963, 23.206], [3.819, 8.214, 23.043], [7.652, 6.468, 21.486], [5.344, 6.673, 16.68], [2.731, 3.39, 17.137], [2.489, 9.96, 23.085], [4.658, 8.119, 21.15], [7.653, 2.965, 21.487], [2.573, 2.929, 19.148], [8.958, 6.458, 23.202], [5.645, 2.638, 16.833], [0.53, 9.356, 19.513], [4.909, 10.166, 16.958], [10.686, 6.539, 18.326], [10.176, 4.714, 22.846], [2.648, 8.939, 13.362], [7.453, 3.336, 17.41], [3.815, 1.212, 23.032], [0.738, 2.956, 22.143], [2.959, 6.304, 17.631], [7.652, 9.966, 21.49], [9.183, 4.595, 20.986], [3.362, 6.482, 21.281], [8.958, 9.96, 23.212], [0.737, 6.461, 22.146], [0.736, 9.96, 22.155], [6.762, 8.216, 22.113], [1.449, 4.709, 23.919], [4.72, 4.778, 21.156], [4.739, 1.297, 21.246], [9.011, 1.795, 14.043], [7.133, 6.654, 17.661], [4.411, 4.763, 17.263], [7.206, 8.294, 12.134], [10.174, 8.214, 22.855], [9.562, 8.15, 19.076], [3.817, 4.716, 23.031], [6.101, 8.394, 18.369], [7.605, 0.391, 14.482], [3.25, 10.007, 21.257], [3.071, 7.574, 15.584], [3.841, 1.192, 19.31], [8.696, 9.565, 15.793], [5.76, 10.064, 20.532], [1.449, 1.214, 23.928], [9.543, 1.17, 19.004], [8.018, 6.017, 13.234], [9.488, 3.313, 18.399], [10.195, 10.522, 14.66], [2.488, 2.961, 23.08], [1.448, 8.208, 23.927], [8.251, 9.942, 19.463], [6.254, 10.383, 18.458], [6.289, 4.823, 18.192], [8.255, 2.822, 15.654], [3.222, 2.916, 21.207], [0.733, 9.805, 12.815], [2.899, 3.118, 14.124], [1.989, 1.031, 15.642], [9.406, 4.832, 14.874], [7.976, 8.062, 14.742], [4.658, 3.679, 13.421], [4.807, 9.507, 11.8], [8.269, 6.458, 19.448], [1.128, 4.295, 19.652], [3.697, 8.506, 19.336], [10.938, 8.378, 15.994], [1.416, 6.791, 16.689], [5.636, 7.278, 13.9], [1.051, 10.121, 16.308], [5.714, 2.501, 14.134], [0.899, 5.424, 15.741], [10.076, 4.875, 19.211], [2.362, 9.475, 17.454], [10.638, 2.919, 14.677], [4.06, 6.573, 14.424], [7.068, 10.548, 10.893], [8.486, 3.556, 13.048], [1.861, 2.833, 15.441]]}, "notes_on_the_results": {"known_limit": "Where our DFT code holds a lanthanide's 4f shell in the core, it uses pslibrary's PAW files with an added f projector. That projector was set by agreement with VASP, so a repeat in VASP isn't wholly independent. "}, "run_times": ["melt and quench of 2 cells with the learned potential PET-MAD, 64 runs (167 atoms): 2,082 to 5,155 s each on 4 vCPUs (AMD EPYC, Intel Xeon).", "r²SCAN relaxation in our DFT code, 128 runs (167 atoms): 120 to 1,335 s each on 16 vCPUs (AMD EPYC, Intel Xeon).", "HSE06 single point in our DFT code, 4 runs (167 atoms): 457 to 1,070 s each on 16 vCPUs (AMD EPYC, Intel Xeon)."]}